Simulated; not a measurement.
{"formula": "TlCr5Se8", "space_group": "C2/m", "property": "relaxed structure and ground state", "method": {"name": "vdW-DF2", "program": "VASP 6.6.1", "in_general": "The crystal is relaxed with density functional theory in VASP, a plane-wave PAW code, using vdW-DF2, a nonlocal van der Waals functional, with spin. DFT starts from a learned potential's guess (PET-MAD or PET-OMat) where that lies near the starting structure, and from the starting structure too where the guess goes far. A few collinear magnetic orders are tried wherever a moment survives, and the relaxation keeps the starting symmetry unless such an order lowers it. All this is at 0 K, for perfectly ordered crystals, without zero-point energy, spin–orbit coupling or a Hubbard U. VASP gives the energies, forces and stresses, and our own optimiser moves the atoms and the cell, with the stress corrected for the finite cutoff.", "caveats": ["Spin–orbit coupling, which is left out, may narrow or close this gap. In our tests on 202 insulators with thallium, pooled over methods from PBE and r²SCAN to hybrids and G₀W₀, it took 0.15 eV off the gap in the median, and up to 1.0.", "This functional's exchange is a GGA's, which makes a magnetic insulator's gap far too narrow, or closes it. In our test rev-vdW-DF2 gave NiCl₂ 1.0 eV, where HSE06 gave 4.2."]}, "notes": ["This functional's exchange is a GGA's, which makes a magnetic insulator's gap far too narrow, or closes it. In our test rev-vdW-DF2 gave NiCl₂ 1.0 eV, where HSE06 gave 4.2."], "values": {"volume_Å3_per_atom": 23.96, "density_g_per_cm3": 5.43, "formation_energy_eV_per_atom": -0.568, "band_gap_eV": 0.15, "least_direct_gap_eV": 0.44, "magnetic_order": "ferromagnetic", "net_spin_moment_μB_per_formula_unit": 15.0, "largest_atomic_spin_moment_μB": 2.9}, "structure": {"cell": {"a": 19.554, "b": 3.795, "c": 9.375, "beta": 105.38}, "sites": [["Tl", "2a", 0, 0, 0], ["Cr", "2d", 0, 0.5, 0.5], ["Cr", "4i", 0.1575, 0, 0.4722], ["Cr", "4i", 0.2045, 0, 0.8347], ["Se", "4i", 0.0763, 0, 0.6495], ["Se", "4i", 0.2619, 0, 0.3444], ["Se", "4i", 0.3293, 0, 0.0119], ["Se", "4i", 0.4162, 0, 0.6767]], "relaxed_in": "vdW-DF2", "starting_structure": "a measured one from the Crystallography Open Database", "before_relaxation": {"space_group": "C2/m", "cell": {"a": 18.699, "b": 3.594, "c": 8.942, "beta": 104.7}, "sites": [["Tl", "2a", 0, 0, 0], ["Cr", "2d", 0, 0.5, 0.5], ["Cr", "4i", 0.1571, 0, 0.4819], ["Cr", "4i", 0.2046, 0, 0.8336], ["Se", "4i", 0.0738, 0, 0.6613], ["Se", "4i", 0.2604, 0, 0.3425], ["Se", "4i", 0.3319, 0, 0.007], ["Se", "4i", 0.415, 0, 0.6789]]}}, "measured": ["Measured at an unlisted temperature: a = 18.699 Å, b = 3.594 Å, c = 8.942 Å and β = 104.70° (Klepp and Boller, Journal of Solid State Chemistry 48, 388, 1983; COD 1536714). The relaxed volume is 15.4% larger. In the measured cell, the relaxed fractional coordinates put every atom within 0.13 Å of its measured place."], "notes_on_the_results": {"notes": ["Relaxed TlCr₅Se₈: space group C2/m, 14 atoms in the primitive cell, 23.96 Å³ per atom, 5.43 g/cm³", "Neighbours: Tl has 10 Se (4 at 3.58, 4 at 3.87 and 2 at 3.95 Å) and 2 Tl at 3.80 Å. Cr1 has 6 Se (4 at 2.59 and 2 at 2.62 Å) [CrSe₆ octahedron, angles 86 to 94°]. Cr2 and Cr3 have 6 Se at 2.56 to 2.76 Å [CrSe₆ octahedron, angles 84 to 98°]. Se1 has 4 Cr (1 at 2.58, 2 at 2.59 and 1 at 2.64 Å) and 1 Tl at 3.95 Å. Se2 has 5 Cr (1 at 2.63, 2 at 2.73 and 2 at 2.76 Å). Se3 and Se4 have 3 Cr at 2.56 to 2.62 Å and 2 Tl at 3.58 to 3.87 Å. The shortest Cr–Cr distance is 3.28 Å.", "Formation energy: −0.568 eV per atom, from hcp Tl (space group P6_3/mmc), antiferromagnetic bcc Cr (space group Im-3m) and trigonal Se (space group P3_121).", "Magnetism: undecided, since the lowest states are too close to rank with confidence. One has opposed spins and no net moment, and the results here are for another, which is ferromagnetic, with a net moment of 15.00 μB per formula unit (μ₀M = 0.521 T). The moments within atomic spheres, whose radii are about 0.4 of each atom's shortest bond and so grow with it, are Cr1 2.87, Cr2 2.90, Cr3 2.90, Se1 −0.10, Se2 −0.08, Se3 −0.13, Se4 −0.10 μB.", "No state is clearly lower than this one, of those found from 29 collinear starts. On the structure relaxed from parallel spins, rougher runs with fewer k-points give the states these energies in meV per Cr, by the share of pairs that are opposed: parallel, 0; all of Cr2–Cr3 at 3.28 Å, none of Cr3–Cr3 at 3.67 Å, none of Cr1–Cr2 at 3.69 Å, all of Cr2–Cr2 at 4.00 Å, all of Cr1–Cr3 at 4.77 Å and all of Cr2–Cr3 at 5.02 Å, +6.6; none of Cr2–Cr3 at 3.28 Å, none of Cr3–Cr3 at 3.67 Å, none of Cr1–Cr2 at 3.69 Å, all of Cr2–Cr2 at 4.00 Å, none of Cr1–Cr3 at 4.77 Å and none of Cr2–Cr3 at 5.02 Å, +10.2. With each relaxed and with the full k-points, the best other state lies 0.1 meV per Cr lower. That is within these runs' error, and here parallel spins are shown. The gap depends on the order: in vdW-DF2 and on the same k-points, the other state, with opposed spins and no net moment, has a gap that is 0.33 eV wider. The list leaves out further states, from +10.9 up.", "Band gap (vdW-DF2): 0.15 eV, indirect, from the zone-boundary point k = (1, 0, −0.5) to a point near k = (1, 0.47, −0.5). Both edges belong to the majority spin. The least direct gap within one spin is 0.44 eV, at a point near k = (0, 0.16, 0). Spin–orbit coupling, which is left out, may narrow or close this gap. In our tests on 202 insulators with thallium, pooled over methods from PBE and r²SCAN to hybrids and G₀W₀, it took 0.15 eV off the gap in the median, and up to 1.0. Here k is in the reciprocal axes of the conventional cell."]}, "run_times": {"this_calculation": ["VASP, vdW-DF2 single point, 13 runs (14 atoms): from 58 s (15 k-points, spin-polarised, light settings) to 6.0 min (80 k-points, spin-polarised) on 16 vCPUs, summing to 32 min.", "VASP, vdW-DF2 single point, 22 runs (spin-polarised, light settings): from 85 s (28 atoms, 12 k-points) to 52 min (56 atoms, 32 k-points) on 32 vCPUs, summing to 2.3 h.", "The learned potential PET-OMat, finite-difference Hessian to precondition DFT's relaxation, 5 runs: from 9 s (14 atoms) to 12 s (28 atoms) on 4 vCPUs (AMD EPYC), summing to 52 s.", "VASP, vdW-DF2 relaxation, 3 runs (14 atoms, spin-polarised): from 11 min (36 k-points, 5 steps) to 13 min (80 k-points, 3 steps) on 16 vCPUs (Intel Xeon), summing to 36 min.", "VASP, vdW-DF2 relaxation, 2 runs (28 atoms, spin-polarised): 31 min (40 k-points, 3 steps) and 33 min (24 k-points, 5 steps) on 32 vCPUs.", "VASP, vdW-DF2 single point with band energies (14 atoms, 80 k-points, bands at 249 k-points, spin-polarised): 23 min on 16 vCPUs (Intel Xeon).", "Together these used 132 vCPU-hours."]}}